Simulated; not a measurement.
{"material": "amorphous Hf₅₂Al₄₈ oxynitride with 20% N", "family": "amorphous high-κ oxides", "design": {"base": "Al", "second": "Hf", "second_percent": 52, "third": null, "third_percent": 0, "fourth": null, "fourth_percent": 0, "nitrogen": 20}, "nominal_atomic_percent": {"Al": 18.46, "Hf": 20.0, "N": 12.31, "O": 49.23}, "method": "One cell of this glass, which learned potentials quenched from the melt and DFT then relaxed. One cell's values scatter about the glass's. Springs kept the hot anions from pairing. So fast a quench leaves more disorder than a real glass has, and the composition may really crystallise or unmix. VASP then calculated the cells in r²SCAN+rVV10 at one k-point, without spin. A cell counts as relaxed if no force is over 0.15 eV/Å. A learned potential proposes how the ions follow a strain or a field, and directions in which it slides are pinned. That can leave one cell's modulus a fifth too high. The moduli are Voigt's averages, an upper bound. Neighbours are counted within 1.32 times the cation's usual distance to its three nearest anions, and their means are over the cations. The mean bond length averages each kind of bond's median. The formation energy is from the elements' crystals and molecules, whose runs had their own cutoff and k-meshes, with no correction. The electrons' responses are plain r²SCAN's. The spectrum is of independent electrons on a finer mesh, with the empty bands raised by HSE06's shift. Tauc's line is fitted where α is 30,000 to 200,000 per cm, and no gap is given where it ends well below the cells' lowest transitions. The index is at 633 nm, from ε∞ in a finite field, with that spectrum's dispersion.", "check_against_measurements": {"summary": "Against measurements on dense films and bulk glasses of oxides and oxynitrides, this method's mean error, and its root-mean-square error in a change, were: density 1% low and 5% (45 cases); Young's modulus 18% low and 21% (29 cases); index 1% high and 3% (34 cases); dielectric constant κ 3% low and 37% (76 cases); Tauc gap 13% low and 23% (31 cases, and 1 with no value). Over amorphous materials of all sorts, they were 1% high and 2% for 50 bond lengths, and 1% high and 13% for 53 coordination numbers. No formation energy or thermal conductivity was compared.", "properties": {"density": {"bar": "met", "least_change_taken_as_resolved": "12%"}, "Young's modulus": {"bar": "missed, with an error in a change of 21% (23% among films), against a bar of 11% and 64% for predicting no change", "least_change_taken_as_resolved": "26%"}, "refractive index": {"bar": "missed, with an error in a change of 4.1% among films, against a bar of 3.5% and 19% for predicting no change", "least_change_taken_as_resolved": "7%"}, "dielectric constant κ": {"bar": "missed, with an error in a change of 37% (45% among films), against a bar of 15% and 90% for predicting no change", "least_change_taken_as_resolved": "57%"}, "Tauc gap": {"bar": "missed, with an error in a change of 23%, against a bar of 9% and 39% for predicting no change", "least_change_taken_as_resolved": "26%"}, "mean bond length": {"bar": "missed, with an error in a change of 2.7% among films, against a bar of 2% and 22% for predicting no change", "least_change_taken_as_resolved": "4%"}, "mean coordination number": {"bar": "missed, with an error in a change of 13% (15% among films), against a bar of 10% and 69% for predicting no change", "least_change_taken_as_resolved": "17%"}}}, "atoms_in_the_cell": {"Al": 18, "Hf": 19, "N": 12, "O": 47}, "density_g_per_cm3": 7.002, "youngs_modulus_gpa": 166.758, "mean_coordination": 5.27, "mean_bond_length_angstrom": 1.999, "formation_energy_ev_per_atom": -3.04, "static_dielectric_constant": 16.907, "refractive_index": 2.046, "tauc_gap_ev": 4.317, "bulk_modulus_gpa": 144.792, "shear_modulus_gpa": 63.743, "electronic_dielectric_constant": 4.045, "hse06_gap_between_levels_at_gamma_ev": 4.117, "failures": [], "structure_from_the_learned_potential": {"cubic_cell_side_angstrom": 10.449, "positions_angstrom": {"Al": [[7.092, 3.502, 8.153], [9.504, 0.218, 6.818], [2.261, 6.558, 6.225], [8.997, 5.125, 9.306], [7.474, 8.545, 6.028], [3.071, 0.265, 10.312], [10.336, 2.54, 4.921], [0.199, 1.693, 9.381], [3.067, 0.144, 2.826], [7.533, 0.291, 8.671], [4.373, 5.453, 3.084], [6.446, 3.608, 2.854], [4.845, 0.71, 5.513], [5.956, 3.076, 5.527], [7.557, 0.925, 4.565], [3.176, 3.316, 2.284], [2.939, 3.705, 5.268], [8.212, 1.247, 1.11]], "Hf": [[1.366, 9.058, 8.552], [7.045, 5.918, 0.707], [4.699, 4.962, 8.333], [0.29, 0.508, 2.146], [9.981, 7.468, 0.025], [5.751, 9.488, 0.401], [3.426, 7.359, 0.418], [4.642, 8.747, 7.609], [5.818, 6.181, 5.729], [10.284, 3.688, 1.666], [8.813, 5.551, 4.354], [5.412, 8.937, 3.69], [1.255, 6.293, 3.173], [1.626, 4.837, 9.93], [5.52, 2.795, 0.051], [2.612, 2.025, 7.67], [8.662, 8.711, 2.782], [0.145, 4.331, 7.144], [2.138, 9.342, 5.45]], "N": [[0.182, 5.79, 8.879], [6.126, 4.304, 6.846], [1.795, 0.614, 9.028], [1.431, 2.856, 5.996], [6.277, 4.532, 9.628], [5.613, 8.641, 5.84], [2.6, 8.08, 7.17], [3.312, 5.808, 9.616], [1.13, 3.197, 8.7], [4.851, 4.063, 1.787], [9.931, 1.801, 0.636], [7.74, 6.73, 5.62]], "O": [[10.175, 9.087, 1.503], [0.117, 2.278, 3.198], [6.99, 2.47, 1.451], [6.79, 1.962, 8.964], [7.976, 9.421, 4.591], [3.636, 0.171, 6.87], [5.172, 6.865, 3.806], [8.136, 6.613, 9.583], [3.101, 6.494, 2.187], [9.911, 7.228, 3.683], [1.389, 10.14, 3.692], [9.957, 8.773, 9.006], [5.547, 7.362, 0.44], [7.164, 2.692, 4.172], [2.223, 7.466, 4.626], [0.627, 9.917, 6.655], [7.529, 5.07, 2.763], [0.725, 5.808, 5.946], [0.661, 5.88, 1.167], [3.995, 2.995, 8.807], [3.769, 9.136, 9.729], [9.243, 1.204, 5.388], [2.801, 4.531, 3.67], [6.436, 1.377, 6.161], [0.045, 4.74, 3.384], [8.83, 4.486, 0.499], [6.739, 8.98, 2.171], [3.336, 1.835, 3.063], [1.812, 3.532, 1.158], [5.399, 4.471, 4.342], [3.386, 5.163, 6.34], [8.644, 0.437, 2.666], [9.322, 1.077, 8.355], [4.166, 2.472, 5.701], [5.228, 6.798, 7.656], [4.669, 0.91, 0.267], [1.58, 8.023, 10.323], [9.341, 3.934, 5.501], [2.108, 0.33, 1.293], [7.576, 10.445, 0.06], [5.898, 0.442, 3.976], [8.767, 3.935, 8.079], [8.106, 9.682, 7.217], [3.74, 10.035, 4.44], [8.445, 7.207, 1.45], [4.164, 9.298, 2.01], [6.061, 9.62, 8.786]]}}, "structure_relaxed_by_dft": {"cubic_cell_side_angstrom": 10.439, "positions_angstrom": {"Al": [[7.083, 3.484, 8.143], [9.502, 0.221, 6.814], [2.253, 6.547, 6.213], [8.972, 5.137, 9.28], [7.466, 8.535, 6.031], [3.068, 0.268, 10.3], [10.318, 2.533, 4.92], [0.207, 1.694, 9.374], [3.068, 0.134, 2.825], [7.541, 0.283, 8.672], [4.359, 5.452, 3.085], [6.43, 3.607, 2.848], [4.854, 0.696, 5.498], [5.959, 3.064, 5.516], [7.566, 0.922, 4.513], [3.163, 3.31, 2.28], [2.93, 3.684, 5.258], [8.207, 1.247, 1.125]], "Hf": [[1.363, 9.049, 8.547], [7.044, 5.918, 0.708], [4.697, 4.967, 8.331], [0.301, 0.511, 2.159], [9.969, 7.465, 0.022], [5.753, 9.484, 0.407], [3.436, 7.362, 0.426], [4.644, 8.735, 7.616], [5.808, 6.166, 5.72], [10.264, 3.694, 1.67], [8.81, 5.534, 4.351], [5.432, 8.933, 3.696], [1.254, 6.289, 3.184], [1.618, 4.844, 9.93], [5.512, 2.789, 0.051], [2.618, 2.027, 7.653], [8.66, 8.693, 2.783], [0.136, 4.333, 7.142], [2.16, 9.34, 5.463]], "N": [[0.179, 5.798, 8.858], [6.128, 4.305, 6.83], [1.794, 0.622, 9.02], [1.421, 2.838, 5.986], [6.287, 4.52, 9.614], [5.607, 8.657, 5.841], [2.601, 8.055, 7.175], [3.318, 5.804, 9.618], [1.142, 3.198, 8.685], [4.842, 4.06, 1.784], [9.928, 1.802, 0.642], [7.733, 6.729, 5.592]], "O": [[10.162, 9.094, 1.507], [0.089, 2.282, 3.198], [6.986, 2.473, 1.451], [6.783, 1.948, 8.961], [7.92, 9.403, 4.571], [3.619, 0.147, 6.846], [5.146, 6.867, 3.807], [8.124, 6.624, 9.575], [3.093, 6.488, 2.183], [9.898, 7.217, 3.681], [1.393, 10.129, 3.705], [9.94, 8.785, 9.008], [5.545, 7.355, 0.426], [7.17, 2.701, 4.161], [2.227, 7.463, 4.623], [0.638, 9.917, 6.655], [7.527, 5.063, 2.747], [0.713, 5.803, 5.916], [0.649, 5.864, 1.174], [4.005, 2.994, 8.792], [3.762, 9.136, 9.716], [9.233, 1.188, 5.376], [2.793, 4.531, 3.669], [6.434, 1.369, 6.142], [0.056, 4.729, 3.395], [8.838, 4.498, 0.48], [6.736, 8.964, 2.16], [3.302, 1.835, 3.077], [1.804, 3.531, 1.161], [5.395, 4.469, 4.332], [3.364, 5.135, 6.344], [8.622, 0.447, 2.693], [9.319, 1.081, 8.346], [4.162, 2.457, 5.697], [5.215, 6.789, 7.636], [4.664, 0.913, 0.27], [1.582, 8.003, 10.318], [9.323, 3.92, 5.499], [2.109, 0.327, 1.293], [7.58, 10.435, 0.073], [5.892, 0.465, 3.943], [8.754, 3.933, 8.067], [8.107, 9.671, 7.209], [3.754, 10.019, 4.424], [8.44, 7.201, 1.453], [4.16, 9.283, 2.002], [6.069, 9.602, 8.787]]}}, "run_times": ["melt and quench on the learned potential PET-MAD-S 1.6 (with VASP's single points, to correct its pressure), 6 runs (96 to 99 atoms): 4,025 to 8,210 s each on 4 vCPUs (AMD EPYC, Intel Xeon).", "r²SCAN+rVV10 relaxation in VASP, 6 runs (96 to 99 atoms): 289 to 477 s each on 16 vCPUs (AMD EPYC, Intel Xeon).", "r²SCAN response to a field in VASP, 4 runs (96 to 99 atoms): 1,028 to 2,594 s each on 16 vCPUs (AMD EPYC).", "r²SCAN+rVV10 force constants in VASP, 4 runs (96 to 99 atoms): 517 to 1,571 s each on 16 vCPUs (AMD EPYC, Intel Xeon).", "r²SCAN+rVV10 elastic constants in VASP, 5 runs (96 to 99 atoms): 675 to 1,936 s each on 16 vCPUs (AMD EPYC, Intel Xeon).", "HSE06 levels in VASP, 4 runs (96 to 99 atoms): 140 to 217 s each on 16 vCPUs (AMD EPYC, Intel Xeon).", "r²SCAN optical spectrum in VASP, 4 runs (96 to 99 atoms): 424 to 944 s each on 16 vCPUs (AMD EPYC, Intel Xeon).", "r²SCAN+rVV10 elastic constants in VASP, with no result: 1,839 s on 16 vCPUs (AMD EPYC)."]}